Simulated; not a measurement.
{"formula": "Bi2Cu2O2TeSe", "space_group": "P4mm", "property": "dielectric response", "method": {"name": "r²SCAN perturbation theory, at 0 K", "program": "dft", "known_error": "In our tests of r²SCAN on salts of Pb or Bi, without spin–orbit coupling, the static permittivity was typically 17% from the measured one and up to 68% (12 crystals), and the electronic permittivity was typically 26% too low where it was over 10 (6 crystals)."}, "notes": ["r²SCAN can greatly overstate the polar distortion of a salt of Pb or Bi, and the frequencies and the static permittivity may then be well off.", "Our six compounds of Cu had electronic permittivities 15 to 38% too high.", "The indices and the reflectance, at normal incidence, hold well below the gap and above the vibrations, and the polarisability is by Clausius and Mossotti's relation. A single permittivity is a mean over directions, and the single index and the reflectance follow from the mean electronic permittivity. The principal indices are listed lowest first, and the birefringence is their spread.", "Tensors have x along a and y in the plane of a and b, and a Born tensor is that of the atom at its site's listed position, with a row for each direction of the field. An element's sites are numbered in the structure's order.", "The listed frequencies are harmonic, at Γ and transverse, with each degenerate set given once. Stability away from Γ wasn't calculated.", "The static permittivity is for a cell that keeps its shape, so it leaves out any part from a piezoelectric strain.", "The remaining notes are on the crystal's structure and ground state.", "r²SCAN puts Cu's and Ag's filled d levels too high, so such a compound's gap is typically 0.6 to 1.1 eV too narrow, and can close.", "With spin–orbit coupling a gap in r²SCAN is usually too narrow, so it needn't be nearer the real one than the gap without."], "caution": "Some of these results are doubtful; see the notes after them.", "structure": {"cell": {"a": 3.973, "c": 9.343}, "sites": [["Bi", "1a", 0, 0, 0], ["Bi", "1b", 0.5, 0.5, 0.2642], ["Cu", "2c", 0.5, 0, 0.6536], ["O", "2c", 0.5, 0, 0.1286], ["Te", "1a", 0, 0, 0.4628], ["Se", "1b", 0.5, 0.5, 0.8128]], "relaxed_in": "r²SCAN", "starting_structure": "a calculated one from the Open Quantum Materials Database"}, "values": {"static_permittivity": 119, "electronic_permittivity": 14.7, "ionic_permittivity": 105, "refractive_index": 3.83, "principal_refractive_indices": [3.606, 3.94, 3.94], "birefringence": 0.334, "reflectance_below_the_gap": 0.343, "electronic_polarisability_Å3_per_formula_unit": 28.9, "static_permittivity_tensor": [[159, 0, 0], [0, 159, 0], [0, 0, 40.5]], "electronic_permittivity_tensor": [[15.5, 0, 0], [0, 15.5, 0], [0, 0, 13.0]], "born_charges_e": [{"site": "Bi1", "mean": 6.4, "tensor": [[6.41, 0, 0], [0, 6.41, 0], [0, 0, 6.38]]}, {"site": "Bi2", "mean": 6.56, "tensor": [[6.79, 0, 0], [0, 6.79, 0], [0, 0, 6.09]]}, {"site": "Cu", "mean": 1.21, "tensor": [[1.17, 0, 0], [0, 1.33, 0], [0, 0, 1.12]]}, {"site": "O", "mean": -4.5, "tensor": [[-4.3, 0, 0], [0, -4.61, 0], [0, 0, -4.6]]}, {"site": "Te", "mean": -3.04, "tensor": [[-3.27, 0, 0], [0, -3.27, 0], [0, 0, -2.56]]}, {"site": "Se", "mean": -3.33, "tensor": [[-3.52, 0, 0], [0, -3.52, 0], [0, 0, -2.95]]}], "infrared_active_frequencies_cm-1": [35, 54, 63, 71, 94, 139, 143, 147, 162, 234, 390, 396], "permittivity_that_each_adds": [72.6, 0.04, 0.49, 5.09, 11.9, 0.89, 1.85, 0.83, 0.5, 8.68, 1.86, 0.0], "other_optical_frequencies_cm-1": [109, 344], "highest_polar_longitudinal_frequency_cm-1": 473}, "ground_state": {"method": "r²SCAN", "program": "dft", "energy_above_hull_meV_per_atom": 24, "magnetic_order": "none"}, "notes_on_the_results": {"notes": ["The least direct gap is only 0.33 eV in r²SCAN, whose gaps are usually too narrow, and spin–orbit coupling is left out, so the electronic permittivity and the figures that follow from it may be far off.", "Of the 105 that the ions add to the mean permittivity, 72.6 comes from the vibration at 35 cm⁻¹ (kinetic energy 42% Bi, 24% Se, 22% Cu and 13% Te), 11.9 from that at 94 cm⁻¹ (62% Cu and 30% Te) and 8.68 from that at 234 cm⁻¹ (91% O). The polar vibrations' mean frequency, weighted by what each adds and taken over inverse squares, is 41 cm⁻¹.", "The lowest optical vibration's kinetic energy is 42% Bi, 24% Se, 22% Cu and 13% Te, and the highest one's 100% O.", "Spin–orbit coupling closes the gap in r²SCAN, so these values, which leave it out, may be far off.", "The remaining notes are on the crystal's structure and ground state.", "Spin–orbit coupling takes the ground state's density of states at the Fermi level from 0.00 to 0.03 per eV per atom."]}, "run_times": {"this_property": ["r²SCAN DFPT Γ-point phonons, permittivity and Born charges with their ground state (8 atoms, 256 k-points, 2,527-point k-mesh for the density and further k-points of its own for the field's response): 78 s on 16 vCPUs (AMD EPYC).", "r²SCAN DFPT Γ-point phonons with their ground state (8 atoms, 1,024 k-points): 1.7 min on 16 vCPUs (AMD EPYC).", "Together these used 48 vCPU-minutes."]}}